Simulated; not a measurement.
{"formula": "SrFe3(CO3)4", "space_group": "R3", "property": "infrared spectrum", "method": {"name": "r²SCAN+U (U = 2.5 eV on Fe), from the harmonic vibrations at Γ and the Born charges, with those charges from Berry phases, and with the electronic permittivity in HSE06", "program": "dft", "known_error": "In our tests of r²SCAN on 200 measured infrared and Raman lines of 41 crystals, half of the frequencies were within 1.6% and nine in ten within 7%, soft ones worst, but no intensity was compared with a measurement; none of those tests was on a magnet."}, "notes": ["In our tests HSE06's electronic permittivity was 5% below the measured one in MnO, and 7 to 25% below PBEsol+U's in four oxides.", "By symmetry, the optical modes are 19A + 19E, seen in both Raman and infrared spectra.", "Only a few kinds of bond are examined in naming a mode's motion, so it may also stretch others.", "The magnetic order has less symmetry than the atoms, and the modes are averaged over its domains, so any splitting that it causes is left out.", "The lines are at their harmonic, transverse frequencies. Stability away from Γ wasn't calculated. Intensities are areas, averaged over directions and for a mole of the formula as it's written. A relative one has the largest as 100. Brackets give the direction of the field that is absorbed. Only the main shares of the kinetic energy are given.", "The remaining notes are on the crystal's structure and ground state.", "In our tests on oxides, the gap in r²SCAN with a U missed measured ones by 0.5 eV on average, and was about as often too wide as too narrow.", "r²SCAN+U can choose the wrong magnetic order, or give one to a crystal that really has none.", "With a U, an order of the d orbitals can distort a crystal far more than it really does."], "caution": "The crystal's structure or ground state is in some doubt; see the notes after the results.", "values": {"infrared_active_lines": 38, "strongest_line_cm-1": 1373, "its_intensity_km_per_mol": 8203, "total_intensity_km_per_mol": 16609, "highest_polar_longitudinal_frequency_cm-1": 1603, "lines": [{"frequency_cm-1": 67, "symmetry": "A (∥ c)", "relative_intensity": 0, "raman_active": true, "kinetic_energy": "Sr 40%, O 35%, Fe 22%"}, {"frequency_cm-1": 73, "symmetry": "E (⊥ c)", "relative_intensity": 1, "raman_active": true, "kinetic_energy": "O 57%, Fe 20%, Sr 19%"}, {"frequency_cm-1": 94, "symmetry": "E (⊥ c)", "relative_intensity": 0, "raman_active": true, "kinetic_energy": "O 37%, Fe 33%, Sr 28%"}, {"frequency_cm-1": 124, "symmetry": "A (∥ c)", "relative_intensity": 0, "raman_active": true, "kinetic_energy": "O 48%, Fe 42%"}, {"frequency_cm-1": 134, "symmetry": "A (∥ c)", "relative_intensity": 2, "raman_active": true, "kinetic_energy": "O 49%, Fe 44%"}, {"frequency_cm-1": 139, "symmetry": "A (∥ c)", "relative_intensity": 0, "raman_active": true, "kinetic_energy": "O 76%, Fe 15%"}, {"frequency_cm-1": 140, "symmetry": "E (⊥ c)", "relative_intensity": 1, "raman_active": true, "kinetic_energy": "O 45%, Fe 41%"}, {"frequency_cm-1": 149, "symmetry": "E (⊥ c)", "relative_intensity": 0, "raman_active": true, "kinetic_energy": "O 61%, Fe 29%"}, {"frequency_cm-1": 167, "symmetry": "A (∥ c)", "relative_intensity": 0, "raman_active": true, "kinetic_energy": "O 55%, Fe 31%"}, {"frequency_cm-1": 181, "symmetry": "A (∥ c)", "relative_intensity": 0, "raman_active": true, "kinetic_energy": "O 55%, Fe 32%"}, {"frequency_cm-1": 190, "symmetry": "E (⊥ c)", "relative_intensity": 2, "raman_active": true, "kinetic_energy": "O 51%, Fe 41%"}, {"frequency_cm-1": 205, "symmetry": "E (⊥ c)", "relative_intensity": 4, "raman_active": true, "kinetic_energy": "O 66%, Fe 30%"}, {"frequency_cm-1": 224, "symmetry": "A (∥ c)", "relative_intensity": 0, "raman_active": true, "kinetic_energy": "O 64%, Fe 33%"}, {"frequency_cm-1": 238, "symmetry": "E (⊥ c)", "relative_intensity": 3, "raman_active": true, "kinetic_energy": "O 66%", "motion": "shifts CO₃ groups"}, {"frequency_cm-1": 255, "symmetry": "E (⊥ c)", "relative_intensity": 2, "raman_active": true, "kinetic_energy": "O 73%", "motion": "shifts CO₃ groups"}, {"frequency_cm-1": 275, "symmetry": "A (∥ c)", "relative_intensity": 0, "raman_active": true, "kinetic_energy": "O 70%, Sr 17%", "motion": "shifts CO₃ groups"}, {"frequency_cm-1": 302, "symmetry": "A (∥ c)", "relative_intensity": 1, "raman_active": true, "kinetic_energy": "O 75%", "motion": "stretches Fe–O"}, {"frequency_cm-1": 307, "symmetry": "E (⊥ c)", "relative_intensity": 7, "raman_active": true, "kinetic_energy": "O 78%, Fe 17%", "motion": "turns CO₃ groups"}, {"frequency_cm-1": 322, "symmetry": "A (∥ c)", "relative_intensity": 3, "raman_active": true, "kinetic_energy": "O 72%, Fe 18%", "motion": "stretches Fe–O"}, {"frequency_cm-1": 324, "symmetry": "E (⊥ c)", "relative_intensity": 2, "raman_active": true, "kinetic_energy": "O 83%", "motion": "turns CO₃ groups"}, {"frequency_cm-1": 348, "symmetry": "E (⊥ c)", "relative_intensity": 3, "raman_active": true, "kinetic_energy": "O 67%, Fe 24%", "motion": "stretches Fe–O"}, {"frequency_cm-1": 367, "symmetry": "A (∥ c)", "relative_intensity": 0, "raman_active": true, "kinetic_energy": "O 81%", "motion": "turns CO₃ groups"}, {"frequency_cm-1": 685, "symmetry": "E (⊥ c)", "relative_intensity": 0, "raman_active": true, "kinetic_energy": "O 93%", "motion": "bends CO₃ groups"}, {"frequency_cm-1": 697, "symmetry": "A (∥ c)", "relative_intensity": 0, "raman_active": true, "kinetic_energy": "O 92%", "motion": "bends CO₃ groups"}, {"frequency_cm-1": 700, "symmetry": "E (⊥ c)", "relative_intensity": 0, "raman_active": true, "kinetic_energy": "O 92%", "motion": "bends CO₃ groups"}, {"frequency_cm-1": 720, "symmetry": "A (∥ c)", "relative_intensity": 0, "raman_active": true, "kinetic_energy": "O 93%", "motion": "bends CO₃ groups"}, {"frequency_cm-1": 729, "symmetry": "E (⊥ c)", "relative_intensity": 0, "raman_active": true, "kinetic_energy": "O 90%", "motion": "bends CO₃ groups"}, {"frequency_cm-1": 839, "symmetry": "A (∥ c)", "relative_intensity": 3, "raman_active": true, "kinetic_energy": "C 78%, O 22%", "motion": "bends CO₃ groups"}, {"frequency_cm-1": 849, "symmetry": "E (⊥ c)", "relative_intensity": 0, "raman_active": true, "kinetic_energy": "C 77%, O 23%", "motion": "bends CO₃ groups"}, {"frequency_cm-1": 855, "symmetry": "A (∥ c)", "relative_intensity": 0, "raman_active": true, "kinetic_energy": "C 77%, O 23%", "motion": "bends CO₃ groups"}, {"frequency_cm-1": 1088, "symmetry": "A (∥ c)", "relative_intensity": 0, "raman_active": true, "kinetic_energy": "O 100%", "motion": "stretches C–O symmetrically"}, {"frequency_cm-1": 1100, "symmetry": "E (⊥ c)", "relative_intensity": 2, "raman_active": true, "kinetic_energy": "O 98%", "motion": "stretches C–O symmetrically"}, {"frequency_cm-1": 1111, "symmetry": "A (∥ c)", "relative_intensity": 0, "raman_active": true, "kinetic_energy": "O 100%", "motion": "stretches C–O symmetrically"}, {"frequency_cm-1": 1373, "symmetry": "E (⊥ c)", "relative_intensity": 100, "raman_active": true, "kinetic_energy": "C 74%, O 26%", "motion": "stretches C–O antisymmetrically"}, {"frequency_cm-1": 1401, "symmetry": "E (⊥ c)", "relative_intensity": 5, "raman_active": true, "kinetic_energy": "C 72%, O 28%", "motion": "stretches C–O antisymmetrically"}, {"frequency_cm-1": 1407, "symmetry": "A (∥ c)", "relative_intensity": 0, "raman_active": true, "kinetic_energy": "C 73%, O 26%", "motion": "stretches C–O antisymmetrically"}, {"frequency_cm-1": 1480, "symmetry": "A (∥ c)", "relative_intensity": 2, "raman_active": true, "kinetic_energy": "C 73%, O 27%", "motion": "stretches C–O antisymmetrically"}, {"frequency_cm-1": 1504, "symmetry": "E (⊥ c)", "relative_intensity": 53, "raman_active": true, "kinetic_energy": "C 73%, O 27%", "motion": "stretches C–O antisymmetrically"}]}, "structure": {"cell": {"a": 9.673, "c": 8.084}, "sites": [["Sr", "3a", 0, 0, 0], ["Fe", "9b", 0.008, 0.5469, 0.0236], ["C", "3a", 0, 0, 0.527], ["C", "9b", 0.1232, 0.3361, 0.8605], ["O", "9b", 0.0017, 0.1934, 0.206], ["O", "9b", 0.016, 0.5959, 0.5452], ["O", "9b", 0.1219, 0.4435, 0.5], ["O", "9b", 0.134, 0.1323, 0.5274]], "relaxed_in": "r²SCAN+U (U = 2.5 eV on Fe)", "starting_structure": "a calculated one from the Alexandria database"}, "ground_state": {"method": "r²SCAN+U", "program": "dft", "energy_above_hull_meV_per_atom": 27, "magnetic_order": "antiferromagnetic"}, "notes_on_the_results": {"notes": ["The Born charges, as means over directions and each element's atoms, are 2.50 for Sr, 2.50 for Fe, 2.42 for C and −1.64 for O. A line's dipole needn't follow from the mean Born charges, since their principal values run from 0.22 to 3.71 for C and from −3.06 to −0.76 for O.", "The remaining notes are on the crystal's structure and ground state.", "The crystal's relaxation began in space group R32 with 20 atoms in the primitive cell, and didn't keep that symmetry."]}, "run_times": {"this_property": ["r²SCAN+U finite-difference Γ-point phonons with their ground state (40 atoms, 24 k-points, spin-polarised): 2.6 h on 16 vCPUs (AMD EPYC).", "r²SCAN+U single point with Berry-phase polarisation, 121 runs (40 atoms, 36 k-points, spin-polarised): 50 s to 1.7 min each on 16 vCPUs (AMD EPYC), summing to 2.6 h.", "HSE06 single point (40 atoms, 8 k-points, spin-polarised): 25 min on 16 vCPUs (AMD EPYC).", "HSE06 DFPT permittivity and Born charges with their ground state (40 atoms, 8 k-points, spin-polarised): 69 min on 32 vCPUs (AMD EPYC).", "Together these used 126 vCPU-hours."]}}